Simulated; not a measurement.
{"formula": "KAgCl2", "space_group": "P2_1/c", "property": "effective masses", "method": {"name": "r²SCAN+rVV10 without spin–orbit coupling or phonons, as the bare bands' conductivity masses, averaged over each edge's carriers at 300 K", "program": "The DFT code and BoltzTraP2 26.3.1", "known_error": "We have no test on bands as narrow as its holes', whose masses depend strongly on the functional, and whose real carriers often hop as small polarons, while in our tests the electrons' masses of 12 semiconductors were 8% off HSE06's."}, "notes": ["A carrier's mass is the harmonic mean over directions.", "The distance to the next band is the least at one k-point, among the states within 0.1 eV of the edge.", "Coordinates of k are in the reciprocal axes of the conventional cell.", "The remaining notes are on the crystal's structure and ground state.", "r²SCAN+rVV10 puts Cu's and Ag's filled d levels too high, so such a compound's gap is typically 1 to 2 eV too narrow, and can close."], "structure": {"cell": {"a": 7.409, "b": 7.755, "c": 7.344, "beta": 104.18}, "sites": [["K", "4e", 0.1908, 0.0641, 0.3102], ["Ag", "4e", 0.3456, 0.6174, 0.3822], ["Cl", "4e", 0.0969, 0.7394, 0.5221], ["Cl", "4e", 0.4339, 0.1379, 0.7147]], "relaxed_in": "r²SCAN+rVV10", "starting_structure": "a calculated one from the Alexandria database"}, "values": {"electron_mass_mₑ": 0.48, "electron_masses_by_direction_mₑ": {"along b": 0.4, "at 10° from [10−1]": 0.48, "at 10° from [101]": 0.61}, "electron_density_of_states_mass_mₑ": 0.48, "effective_density_of_conduction_states_at_300_K_per_cm3": 8.4e+18, "conduction_bottom_at": "Γ", "distance_to_the_next_conduction_band_eV": 2.05, "hole_mass_mₑ": 3.3, "hole_masses_by_direction_mₑ": {"at 3° from [10−1]": 2.6, "along b": 2.7, "at 3° from [101]": 6.3}, "hole_density_of_states_mass_mₑ": 3.4, "effective_density_of_valence_states_at_300_K_per_cm3": 1.5e+20, "valence_top_at": "zone-boundary point k = (0.5, 0, 0)", "distance_to_the_next_valence_band_eV": 0.11}, "ground_state": {"method": "r²SCAN+rVV10", "program": "dft", "energy_above_hull_meV_per_atom": 16, "magnetic_order": "none"}, "run_times": {"this_property": ["r²SCAN+rVV10 single point with band energies, 6 runs (16 atoms, 3×3×3 k-mesh): from 15 s (bands at 51 k-points) to 37 s (bands at 320 k-points) on 16 vCPUs (Intel Xeon), summing to 2.6 min.", "BoltzTraP2, band interpolation and Boltzmann transport (16 atoms, 5 bands, 608 irreducible k-points): 21 s on 4 vCPUs (AMD EPYC).", "Together these used 43 vCPU-minutes."]}}